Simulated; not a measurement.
{"formula": "Na3DyEr2S6", "space_group": "C2/m", "property": "band gap", "method": {"name": "HSE06, without phonons or spin–orbit coupling", "program": "our DFT code", "known_error": "In our tests on six semiconductors with 4f electrons in the core, HSE06's gap was narrower than the measured one, mostly an edge of absorption, by 0.35 eV on average and by up to 0.6."}, "notes": ["HSE06's band edges were sought on its k-mesh, at points where the ground state's bands lie at or near their edges, and where its own levels pointed to a narrower gap. So a place that symmetry doesn't fix is usually taken from those bands, and is only rough.", "Real 4f levels can lie within the gap, and absorb light below it.", "Coordinates of k are in the reciprocal axes of the conventional cell.", "The remaining notes are on the crystal's structure and ground state.", "Dy and Er are calculated as trivalent, with their 4f electrons held in the core, so those moments and levels are left out. Their PAW files are pslibrary's, regenerated with an added f projector that was set by agreement with VASP."], "values": {"band_gap_eV": 3.23, "gap_type": "indirect", "valence_top_at": "Γ", "conduction_bottom_at": "zone-boundary point k = (0.5, 0.5, −0.5)", "least_direct_gap_eV": 3.64, "least_direct_gap_at": "near k = (0, 0.86, 0.01)"}, "structure": {"cell": {"a": 6.83, "b": 11.832, "c": 6.993, "beta": 109.01}, "sites": [["Na", "2a", 0, 0, 0], ["Na", "4g", 0, 0.3334, 0], ["Dy", "2d", 0, 0.5, 0.5], ["Er", "4h", 0, 0.1667, 0.5], ["S", "4i", 0.2401, 0, 0.7271], ["S", "8j", 0.2435, 0.3322, 0.7269]], "relaxed_in": "r²SCAN", "starting_structure": "a calculated one from the Alexandria database"}, "ground_state": {"method": "r²SCAN", "program": "our DFT code", "energy_above_hull_meV_per_atom": 0, "band_gap_eV": 2.69, "magnetic_order_without_4f_moments": "none"}, "run_times": {"this_property": ["Our DFT code, HSE06 single point with band energies (12 atoms, 36 k-points, bands at 5 k-points): 2.1 min on 16 vCPUs (Intel Xeon)."]}}